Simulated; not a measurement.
{"formula": "Sr4BiI5", "space_group": "C2/m", "property": "point defect", "of": {"defect": "I on Bi's site"}, "method": {"name": "r²SCAN+rVV10 supercell at one k-point, searched from several starting structures in PBEsol, corrected for its size, and set against HSE06's band edges", "program": "VASP 6.6.1, with our DFT code for the band edges and the permittivity, and pydefect 0.10.1 for the correction"}, "notes": ["Charges from +2 to 0 were calculated, in a supercell of 50 atoms whose images lie 12.5 Å apart. There, at one mean-value k-point, away from Γ, VASP relaxed ten defect structures with PBEsol, and then, with r²SCAN+rVV10, the best at each charge that the defect held. A relaxation stops, often at its first step in the second functional, once it is predicted to gain under 4 meV more in the first or 8 meV in the second, and that gain is counted. One that runs out of steps may have up to 50 meV left. The size correction (after Kumagai and Oba) uses a static permittivity of 6.2 to 8.0 by axis.", "Only the nearest neighbours are listed, so longer bonds may be left out.", "The remaining notes are on the crystal's structure and ground state.", "Without spin–orbit coupling, the gap in r²SCAN+rVV10 of a compound of Pb, Bi or Po can be far wider than the real one, as it is in PbTe and Bi₂Te₃.", "With spin–orbit coupling a gap in r²SCAN+rVV10 is usually too narrow, so it needn't be nearer the real one than the gap without."], "caution": "Some of these results are doubtful; see the notes after them.", "structure": {"cell": {"a": 20.584, "b": 4.78, "c": 9.294, "beta": 106.03}, "sites": [["Sr", "4i", 0.1651, 0, 0.1063], ["Sr", "4i", 0.4955, 0, 0.7559], ["Bi", "2a", 0, 0, 0], ["I", "2c", 0, 0, 0.5], ["I", "4i", 0.3322, 0, 0.1509], ["I", "4i", 0.3278, 0, 0.6485]], "relaxed_in": "r²SCAN+rVV10", "starting_structure": "a calculated one from the Open Quantum Materials Database"}, "values": {"host_band_gap_eV": 1.99, "stable_charges": [2, 1], "further_charges_may_be_stable": true, "transition_levels": [{"charges": "+2/+1", "above_valence_band_eV": null, "below_conduction_band_eV": null}], "formation_energy_with_fermi_level_at_valence_band_top_eV": {"+2": -2.09, "+1": null}, "formation_energy_with_fermi_level_in_mid_gap_eV": -0.11, "growth_for_these_energies": {"favours_the_defect": "most", "chemical_potentials_from_elements_at_0_K_eV": {"I": -2.92, "Bi": -3.12}, "in_equilibrium_with": ["the phases into which the crystal would decompose, in its place", "elemental Sr", "solid SrI₂ from the Materials Project", "solid Sr₃BiI₃ from Alexandria"]}, "opposite_growth": {"chemical_potentials_from_elements_at_0_K_eV": {"I": -1.96, "Bi": -0.24}, "in_equilibrium_with": ["the phases into which the crystal would decompose, in its place", "solid SrI₂ from the Materials Project", "solid SrBiI from Alexandria"], "adds_to_formation_energy_eV": 1.92}}, "ground_state": {"method": "r²SCAN+rVV10", "program": "our DFT code", "energy_above_hull_meV_per_atom": 7, "magnetic_order": "none"}, "repeats": [{"of": "the study of a defect", "report": ["Where the record gives no value, any figure that this repeat has for it isn't a value either.", "With r²SCAN+rVV10, our DFT code recomputed the charge states that are stable or nearly so, on VASP's structures, with its own PAW files and elemental energies. The conditions of growth, the permittivity and HSE06's shift of the band edges weren't recomputed. Our DFT code's orbitals weren't examined, so VASP's runs decide which states count, and which of them move with a band edge. VASP's values are in brackets. Counting from the valence-band top, it has (+2/+1) not settled (not settled); (+1/0) not settled (not settled). The defect's formation energy in mid-gap is −0.10 eV (−0.11 eV).", "The repeat doesn't remove any doubt that the notes give."], "run_times": {"this_calculation": ["Our DFT code, r²SCAN+rVV10 single point, 2 runs (50 atoms, 1 k-point): 51 s and 88 s (charged cell) on 4 vCPUs (Intel Xeon).", "pydefect, finite-size charge corrections: 3 s on 4 vCPUs (Intel Xeon).", "Our DFT code, r²SCAN+rVV10 single point with band energies (10 atoms, 48 k-points, bands at 4 k-points): 32 s on 4 vCPUs (Intel Xeon).", "Our DFT code, r²SCAN+rVV10 single point with band energies (10 atoms, 48 k-points, bands at 26 k-points): 10 s on 16 vCPUs (Intel Xeon).", "Together these used 14 vCPU-minutes."]}}], "notes_on_the_results": {"notes": ["Aligned by the mean electrostatic potential, HSE06's valence-band top lies 0.19 eV below r²SCAN+rVV10's, and its conduction-band bottom 0.18 eV above r²SCAN+rVV10's, whose gap is 1.61 eV with the supercell's settings. These values leave out spin–orbit coupling, which narrows the ground state's gap by 0.28 eV. Unless it is said below, a deep level stays put while those edges move, so its depth changes by that edge's shift.", "The level (+2/+1) isn't settled: at a charge of +1, no state was found that holds its electron, but with a calculated band mass of 0.42 free-electron masses that would be bound too tightly for a hydrogen-like model. It isn't known whether the defect can turn negative.", "At a charge of +2, it has 6 Sr at 3.43 to 3.60 Å, where Bi had 6 Sr at 3.28 Å.", "These energies put the crystal 7 meV per atom above its competing phases of other formulas, which is within the functional's error, so it is taken as level with them, which narrows the chemical potentials' range or fixes them.", "These further numbers aren't settled. With a calculated band mass of 0.42 free-electron masses, a hydrogen-like model would bind the electron at a charge of +1 by roughly 0.45 eV, though it doesn't hold for so tight an orbit.", "Whether a charge more negative than +1 is stable isn't known, since that turns on an energy that this method can't give.", "These numbers aren't settled, and are only for information. With the Fermi level at the valence-band top, the formation energy came out at −0.36 eV or less at a charge of +1 and 1.52 eV or less at 0. A bound isn't a run's energy, but that of the next charge with a weakly bound carrier added.", "I₂ is taken as no richer than at 1000 K and 1 bar, and all else is at 0 K. With the Fermi level less than 1.05 eV above the valence-band top its energy is below zero, so it would form until it had pushed the Fermi level back."], "on_the_method": {"known_error": "This sort of defect wasn't checked systematically, but donors' levels deeper than 0.1 eV were 0.4 eV from measured ones on average, and anion vacancies' 0.6 eV; formation energies were 0.5 eV off for Schottky and Frenkel pairs, nearly all in halides, and a like calculation of neutral oxygen vacancies was 0.8 eV off."}}, "run_times": {"this_property": ["Our DFT code, r²SCAN single point, 2 runs (10 atoms): 7 s (24 k-points) and 32 s (96 k-points) on 4 vCPUs.", "Our DFT code, r²SCAN single point with band energies (10 atoms, 24 k-points, bands at 74 k-points): 14 s on 16 vCPUs (Intel Xeon).", "Our DFT code, r²SCAN single point with band energies, 2 runs (10 atoms): 13 s (48 k-points, bands at 4 k-points) and 30 s (24 k-points, bands at 37 k-points) on 4 vCPUs (Intel Xeon).", "Our DFT code, HSE06 single point with band energies (10 atoms, 30 k-points, bands at 2 k-points): 2.5 min on 16 vCPUs (Intel Xeon).", "Our DFT code, r²SCAN DFPT Γ-point phonons, permittivity and Born charges with their ground state (10 atoms, 36 k-points, further k-points of its own for the field's response): 2.2 min on 16 vCPUs (Intel Xeon).", "pydefect, finite-size charge corrections, 6 runs: 2 to 3 s each on 4 vCPUs, summing to 14 s.", "Its runs, timed or not, include those on the perfect crystal, and any on an element, but not those behind its hull of competing phases."]}}